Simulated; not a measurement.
{"title": "Selective deposition: Hf(MeCp)₂Me(OMe) [methoxo(methyl)bis(methylcyclopentadienyl)hafnium] on a layer of the inhibitor EtOH [ethanol] on bare Cu(111)", "layer": {"each_molecule_binds_by": "EtOH → C₂H₅O* + ½ H₂", "molecules_in_the_full_cell": 7, "molecules_per_nm2": 4.7, "note": "The layer is taken as given here, whether or not it would form and last at a process's temperature."}, "notation": "A star marks what is bound to the surface, and an inhibitor's group is written as its formula in square brackets.", "series": [{"series": "Selective deposition: Hf(MeCp)₂Me(OMe) [methoxo(methyl)bis(methylcyclopentadienyl)hafnium] on a layer of EtOH [ethanol] on each surface", "what_changes": "the surface"}, {"series": "Selective deposition: each precursor on a layer of EtOH [ethanol] on bare Cu(111)", "what_changes": "the precursor"}, {"series": "Selective deposition: Hf(MeCp)₂Me(OMe) [methoxo(methyl)bis(methylcyclopentadienyl)hafnium] on a layer of each inhibitor on bare Cu(111)", "what_changes": "the inhibitor"}], "method": {"slab": "The slab was cut from the bulk crystal, with 4 atomic layers. The lowest 2 are held at the bulk's places. Its pattern was then repeated in a wider cell. Learned potentials proposed the layer's packing. For this record DFT relaxed all but the 54 held atoms of the slab's 164 (Cu₁₀₈C₁₄H₃₅O₇), in a periodic cell of 13.08 by 13.08 Å at 120° (1.48 nm²) that is 30 Å high. Those atoms and that height are the full layer's.", "dft": "Plane-wave PAW DFT, with a cutoff of 540 eV (around which the plane waves fade out), a 2×2 mesh of k-points shifted from Γ by 0.5 and 0.5 of a step, Gaussian smearing of 0.2 eV and a dipole correction. Each gas is one molecule in a box, at the same cutoff. Structures were converged on r²SCAN+rVV10's own forces, to 0.05 eV/Å, or at worst 0.1, unless a doubt says otherwise, by our optimiser, in which a learned potential only chooses the next point. Each energy is then a single point with a search for lower electronic states, magnetic ones included. The values in optB88-vdW and rev-vdW-DF2 are such single points on r²SCAN+rVV10's structures, and not those methods' own minima or saddles.", "search": "The structures were proposed by the potential PET-MAD (PET-MAD-S 1.6, learned from r²SCAN without spin), with D3(BJ) added. For binding, the whole precursor was dropped on the layer from up to 28 starts, and the lowest were briefly annealed with the layer. A reaction's own start counts as bound too, unless the potential's way in to it has a hump that would hinder it. A lower start behind such a hump is noted, or listed as a reaction if it binds by over 1.8 eV. Each search's energies count from the lowest, in DFT, of a few forms of the layer alone, among them any lower one that it had itself made. These reactions were searched, unless a note says otherwise: the sort that is fastest on the clean face and up to two others, at the roomiest places that the layer leaves, and the likeliest of a few sorts of attack on the inhibitor. For each, the precursor was lowered into the layer from up to 28 starts, held with its bonds half made, and annealed. The lowest structures were climbed to saddles, or scanned along those bonds. Where the top was low, the precursor was also drawn back out by stages, to look for a higher point on its way in. DFT then converged the best path's top and its products, but didn't follow the path between them. A saddle has a negative curvature in DFT along the reacting bonds, and may have soft unstable motions besides. Where none was reached, the top is a structure that springs held, without the springs' energy, which can lie above or below the true saddle. Where the way in has a top too, the values are for the one whose free energy at 500 K is estimated to be higher, and each rate takes whichever is higher by its own method and temperature. A second learned potential also annealed some of the best structures, and its structure is used where DFT found that clearly lower. A lower pose or path, or another reaction altogether, may exist.", "states": "All of these are r²SCAN+rVV10's, unless a key names another method. An atom's number is its place in the cell, and a bonded neighbour is any atom within about 1.3 times the sum of the covalent radii, which at a saddle can be a mere contact. Energies count from the surface before the step, with any arriving gas far away. Atoms' moments are Hirshfeld's. The dipole is the whole cell's, and is positive where its positive end is on top. The room above a site is the mean distance to the inhibitors' nearest heavy atom from points 1.5, 3 and 4.5 Å above it, each counted up to 6 Å. Positions are those of the precursor and the atoms that hold it, with the vacuum along +z.", "rates": "Rates are by transition-state theory, from each named method's energies on r²SCAN+rVV10's structures, with a value for each temperature. The spread is the range of the methods' logarithms. rev-vdW-DF2 and optB88-vdW are close kin, so their agreement shows little. Gases are ideal, with their translation, rigid rotation, symmetry number and spin. Estimated vibrations come from a rule of ours, which turns a gas's rigid motions into soft vibrations and is fitted to calculated ones, so their prefactors are only typical ones. On 919 calculated states, most of them outside that fit, it misses the free energy's thermal part by 12% on average (about 13-fold in a rate at 280 °C), and by far more with bulky ligands, so it's shifted to match a like calculated state where there is one. For a bulky precursor that is bonded or reacting on an insulator's layer, that shift instead comes from fits of ours to how tightly its structure is held, made on about 4,000 calculated states. With each face left out in turn, they miss those states' thermal part by 5% on average (about threefold in a rate at 250 °C). They're less sure in the most crowded states, and at a top that is no saddle. On a conductor's layer the same fits are used, and are less sure, since they were made on insulators. They're corrected there by half of their mean miss on the clean face, for that precursor or else for others. Every site is taken to cover 0.2 nm², to match the calculated one, to ignore its neighbours and to trap each molecule that strikes it while it's empty. Desorption follows from that by detailed balance. “At once” marks a constant over kT/h, about 10¹³ s⁻¹, where this theory fails and no spread is given. A reaction's rate is how fast an unreacted site is converted for good, if that were its only reaction. A product can fall back until its by-product leaves, or until a further step uses it up, which is assumed to take a second. Only the time that a site spends unreacted is counted, so a rate can exceed that step's. The rate includes the wait for a molecule, so it can't exceed the collisions, and methods that all reach that limit may still differ on the barrier. Tunnelling, other conformers and a weakly bound molecule's free gliding are left out, so the spread isn't the whole error. These are single steps on an ideal face, and not rates of growth."}, "known_errors": ["This method's transition states missed our check against measurements: r²SCAN+rVV10 put 18 of 19, mostly of small molecules on silicon and metals, lower against the gas than experiments do, and was off by 0.38 eV on average (76% of their mean size, or 3.7 decades in a rate at 250 °C), and rev-vdW-DF2 by 0.30 eV (59%). A second check judged r²SCAN+rVV10's mean errors by pass marks that we fixed beforehand. Its measurements are mostly of small molecules, and its desorptions mostly of weakly bound ones, near 200 K. The 55 free-energy barriers to desorption from metals were 22% off, mostly too high, which passes, but is no better than guessing one value for all (rev-vdW-DF2 was 30% off, mostly too low, and misses). Without Au and Ag r²SCAN+rVV10's error is 32%, which would miss. The 31 on bare oxides and graphite were 18% off, which passes (rev-vdW-DF2 was 29% off, and misses). The 20 prefactors of desorption were 1.5 decades off, mostly too high, which only just passes, but is no better than guessing one value for all. The 16 free-energy barriers to a first reaction on metals were 26% off, mostly too low, which misses (rev-vdW-DF2 was 26% off, mostly too low, and misses). The 14 free-energy barriers to a layer's decomposition on metals were 51% off, mostly too high, which misses, and is no better than guessing one value for all (rev-vdW-DF2 was 50% off, and misses). The worst was four times too high, in a perfect layer that left its fragments no free site, and 3 more layers gave no value. The 10 chances that a precursor reacts at a collision were 4.2 decades off, too high in 8, which misses, and is no better than guessing one value for all (rev-vdW-DF2 was 4.0 decades off, too high in 8, and misses). About half of those references are our estimates from the dose that saturates a face, whereas the calculation is for its best site. The 12 chances that H₂ or CH₄ reacts at a collision with a metal were 1.6 decades off, too high in 12, which passes (rev-vdW-DF2 was 1.0 decades off, too high in 10, and passes). The 43 full layers' densities were 27% off, which misses. On metals the outcome was right for 42 of 43 molecules that react on heating, and 18 of 27 that leave whole, which misses. Another 5 of its slowest cases hadn't ended. No rate was checked for a precursor of Mo, Ru or Hf, on a native oxide, or for any precursor on a layer.", "The layer is one packing in a small periodic cell, on an ideal slab, and a missing molecule repeats in every cell. A real layer has a range of gaps, and boundaries and dirt, and can spread aside to make room. A co-reactant can also change it, as by hydrolysing a silane's remaining ligands. So these numbers don't say whether a real film grows. No barrier in a layer has been checked against a measurement.", "Forty cases on layers were searched again, from another seed and with twice the effort. In r²SCAN+rVV10, 76 bound states moved by 0.06 eV on average (5% of the binding), and three were lower by 0.2 to 0.9 eV. 126 reactions' tops moved by 0.15 eV (13% of their mean distance from the gas's level): 12 were lower by 0.2 to 1.3 eV, and 14 higher by 0.2 to 1.0. So the fastest rate at 250 °C moved over a hundredfold on 17 of 75 faces. Both searches share their potentials and their rules for sites, and can miss the same path.", "Outside the rates, energies are electronic ones, extrapolated to no smearing, with no zero-point, thermal or entropy terms and no spin–orbit coupling. They hold for this slab and coverage, and the slab's size wasn't varied for this case.", "These are calculated steps on ideal slabs, and no forecast of whether or where a film grows, even where the methods agree. A rule that we built on such steps called 22 of 50 published cases of selective deposition rightly (44%), where always saying “no selectivity” gets 25."], "on_the_full_layer": {"the_layer_alone": {"room_above_the_roomiest_site_Å": 2.2, "work_function_eV": 3.2, "dipole_e_Å": 1.43}, "binding": {"value": {"quantity": "adsorption energy of the whole precursor, which is negative where it binds", "eV": {"r²SCAN+rVV10": -0.64, "optB88-vdW": -0.84, "rev-vdW-DF2": -0.55}, "agreement": "The slab's 3 methods with dispersion agree on the sign, and span 0.29 eV, or 45% of r²SCAN+rVV10's value."}, "held_by": "no bond or hydrogen bond, going by distances", "shortest_distances_Å": {"its Hf to an inhibitor's H": 3.26}, "height_of_its_Hf_above_the_undisturbed_layer's_highest_heavy_atom_Å": 3.8, "bader_charge_of_the_bound_molecule_e": 0.0}, "reactions": [{"sort": "scission of its Hf–Me bond", "equation": "Hf(MeCp)₂Me(OMe) → Hf(MeCp)₂(OMe)* + Me*", "outcome": "Its products lie above any top that was found, so it rises to them.", "doubts": ["Some of these results are doubtful; see the notes after them."], "values": [{"quantity": "reaction energy with all the products on the surface, from the layer and the gas apart", "eV": {"r²SCAN+rVV10": 0.65, "optB88-vdW": 0.68, "rev-vdW-DF2": 0.96}, "agreement": "The slab's 3 methods with dispersion agree on the sign, and span 0.31 eV, or 48% of r²SCAN+rVV10's value."}], "states": [{"state": "the products on the surface", "energy_eV": 0.65, "lengths_Å": {"Hf165–C192": 5.89, "C192–Cu82": 2.11}, "height_of_its_Hf_above_the_undisturbed_layer's_highest_heavy_atom_Å": 2.8, "bonded_neighbours_Å": {"Cu82": "C192 2.11, 9 Cu at 2.44 to 2.56", "Hf165": "O197 1.94, 10 C at 2.45 to 2.52", "C192": "H194 1.10, H193 1.10, H195 1.10, Cu82 2.11, Cu100 2.28, Cu104 2.38"}, "bader_charges_e": {"Cu82": 0.14, "Hf165": 1.94, "C192": -0.39}, "moments_muB": {"cell": -0.94, "Cu82": 0.0, "Hf165": -0.64, "C192": 0.0}, "work_function_eV": 3.11, "dipole_e_Å": 1.51}], "notes_on_the_results": {"doubts": ["Its product has a HfC₁₃H₁₇O with no bond to the face or the layer. Whether that would stay wasn't calculated.", "The search moved inhibitors by up to 2.5 Å across the face, and the energies include that. No barrier to those moves was calculated, so the layer may block more than this shows."]}}, {"sort": "an attack at the O that anchors the inhibitor, with a ligand going to the face's Cu", "equation": "[C₂H₅O]* + Hf(MeCp)₂Me(OMe) → Me* + [C₂H₅O]Hf(MeCp)₂(OMe)"}], "not_searched": ["The clean face's reaction Hf(MeCp)₂Me(OMe) → C₁₄H₁₉HfO* + H*, by C–H scission wasn't searched here."], "rates": {"celsius": [150, 250, 350], "gas_pressure_Pa": 10, "log10_collisions_with_a_site_per_second": [4.1, 4.1, 4.0], "the_whole_molecule": {"vibrations": "estimated", "entropy_of_adsorption_J_per_mol_K_at_250_C_and_1_bar": -209, "desorption": {"log10_rate_constant_per_second": {"r²SCAN+rVV10": [12.5, "at once", "at once"], "rev-vdW-DF2": ["at once", "at once", "at once"], "optB88-vdW": [10.0, 11.7, 12.8]}}, "log10_share_of_sites_taken_if_it_did_not_react": {"r²SCAN+rVV10": [-8.4, -9.6, -10.5], "rev-vdW-DF2": [-9.5, -10.5, -11.2], "optB88-vdW": [-5.9, -7.6, -8.8], "spread": [3.6, 2.9, 2.4]}}, "reactions": [{"equation": "Hf(MeCp)₂Me(OMe) → Hf(MeCp)₂(OMe)* + Me*", "note": "Its energy rises all the way to its products, with no transition state. By r²SCAN+rVV10 at 150 °C its product mostly falls back, so its rate rests on the assumed further step, and would be higher if that is quicker.", "vibrations": "estimated", "log10_rate_per_site_per_second_if_it_were_the_only_reaction": {"r²SCAN+rVV10": [-24.0, -22.4, -21.3], "rev-vdW-DF2": [-27.6, -25.3, -23.8], "optB88-vdW": [-24.3, -22.7, -21.5], "spread": [3.6, 2.9, 2.5]}}, {"equation": "[C₂H₅O]* + Hf(MeCp)₂Me(OMe) → Me* + [C₂H₅O]Hf(MeCp)₂(OMe), where the inhibitor's group is in square brackets", "vibrations": "estimated", "over_its_transition_state_from_the_bound_molecule": {"log10_prefactor_per_second_at_250_C": 10.3, "arrhenius_activation_energy_eV_at_250_C": {"r²SCAN+rVV10": 1.23, "rev-vdW-DF2": 1.36, "optB88-vdW": 1.25}, "log10_rate_constant_per_second": {"r²SCAN+rVV10": [-4.4, -1.6, 0.3], "rev-vdW-DF2": [-5.9, -2.8, -0.7], "optB88-vdW": [-4.5, -1.7, 0.2], "spread": [1.5, 1.2, 1.0]}}, "log10_reverse_rate_constant_per_second": {"r²SCAN+rVV10": [-10.0, -5.8, -3.0], "rev-vdW-DF2": [-10.4, -6.2, -3.3], "optB88-vdW": [-9.8, -5.6, -2.8], "spread": [0.6, 0.6, 0.5]}, "log10_chance_that_a_colliding_molecule_reacts_before_it_leaves": {"r²SCAN+rVV10": [-16.9, -15.3, -14.2], "rev-vdW-DF2": [-19.4, -17.4, -15.9], "optB88-vdW": [-14.6, -13.4, -12.6], "spread": [4.8, 4.0, 3.3]}, "log10_rate_per_site_per_second_if_it_were_the_only_reaction": {"r²SCAN+rVV10": [-12.8, -11.2, -10.1], "rev-vdW-DF2": [-15.3, -13.3, -11.9], "optB88-vdW": [-10.5, -9.4, -8.6], "spread": [4.8, 3.9, 3.3]}}]}}, "on_the_layer_with_one_molecule_missing": {"the_layer_alone": {"room_above_the_roomiest_site_Å": 3.0, "work_function_eV": 3.3, "dipole_e_Å": 1.35}, "binding": {"doubts": ["Some of these results are doubtful; see the notes after them."], "value": {"quantity": "adsorption energy of the whole precursor, which is negative where it binds", "eV": {"r²SCAN+rVV10": -0.95, "optB88-vdW": -1.17, "rev-vdW-DF2": -0.78}, "agreement": "The slab's 3 methods with dispersion agree on the sign, and span 0.39 eV, or 41% of r²SCAN+rVV10's value."}, "held_by": "no bond or hydrogen bond, going by distances", "shortest_distances_Å": {"its H to the face's Cu": 2.64}, "height_of_its_Hf_above_the_undisturbed_layer's_highest_heavy_atom_Å": 1.9, "bader_charge_of_the_bound_molecule_e": -0.02, "notes_on_the_results": {"doubts": ["The search moved inhibitors by up to 2.9 Å across the face, and the energies include that. No barrier to those moves was calculated, so the layer may block more than this shows."]}}, "reactions": [{"sort": "scission of its Hf–Me bond", "equation": "Hf(MeCp)₂Me(OMe) → Hf(MeCp)₂(OMe)* + Me*", "outcome": "Its products didn't keep their bonds as DFT relaxed them."}, {"sort": "an attack at the O that anchors the inhibitor, with a ligand going to the face's Cu", "equation": "[C₂H₅O]* + Hf(MeCp)₂Me(OMe) → Me* + [C₂H₅O]Hf(MeCp)₂(OMe)", "outcome": "DFT converged a saddle. On the way in between the inhibitors, the potential found no hump that lay above both its own top of the reaction and a level 1.1 eV under the gas.", "doubts": ["Some of these results are doubtful; see the notes after them."], "values": [{"quantity": "energy of the saddle, from the layer and the gas apart", "eV": {"r²SCAN+rVV10": 0.2, "optB88-vdW": 0.05, "rev-vdW-DF2": 0.41}, "agreement": "The slab's 3 methods with dispersion agree on the sign, and span 0.36 eV, or 180% of r²SCAN+rVV10's value."}, {"quantity": "barrier, from the bound precursor to the saddle", "eV": {"r²SCAN+rVV10": 1.15, "optB88-vdW": 1.22, "rev-vdW-DF2": 1.19}, "agreement": "The slab's 3 methods with dispersion span 0.07 eV, or 6% of r²SCAN+rVV10's value."}, {"quantity": "reaction energy with all the products on the surface, from the layer and the gas apart", "eV": {"r²SCAN+rVV10": -1.35, "optB88-vdW": -1.51, "rev-vdW-DF2": -1.23}, "agreement": "The slab's 3 methods with dispersion agree on the sign, and span 0.28 eV, or 21% of r²SCAN+rVV10's value."}, {"quantity": "reaction energy with its last product in the gas, from the layer and the gas apart", "eV": {"r²SCAN+rVV10": -0.54, "optB88-vdW": -0.51, "rev-vdW-DF2": -0.59}, "agreement": "The slab's 3 methods with dispersion agree on the sign, and span 0.08 eV, or 15% of r²SCAN+rVV10's value."}], "states": [{"state": "the reaction's top", "energy_eV": 0.2, "lengths_Å": {"Hf157–O135": 2.62, "Hf157–C184": 2.36, "C184–Cu102": 2.42}, "height_of_its_Hf_above_the_undisturbed_layer's_highest_heavy_atom_Å": 1.2, "bonded_neighbours_Å": {"Cu102": "9 Cu at 2.45 to 2.58", "O135": "C134 1.39, Cu98 2.06, Hf157 2.62", "Hf157": "O189 1.97, O135 2.62, 11 C at 2.36 to 2.63", "C184": "H187 1.09, H186 1.10, H185 1.10, Hf157 2.36"}, "bader_charges_e": {"Cu102": 0.11, "O135": -1.17, "Hf157": 2.34, "C184": -0.44}, "work_function_eV": 3.33, "dipole_e_Å": 1.33}, {"state": "the products on the surface", "energy_eV": -1.35, "lengths_Å": {"Hf157–O135": 1.93, "Hf157–C184": 4.16, "C184–Cu102": 2.15}, "height_of_its_Hf_above_the_undisturbed_layer's_highest_heavy_atom_Å": 2.4, "bonded_neighbours_Å": {"Cu102": "C184 2.15, 9 Cu at 2.47 to 2.55", "O135": "C134 1.40, Hf157 1.93", "Hf157": "O135 1.93, O189 1.97, 10 C at 2.52 to 2.60", "C184": "H185 1.10, H187 1.10, H186 1.10, Cu102 2.15, Cu98 2.22, Cu97 2.22"}, "bader_charges_e": {"Cu102": 0.14, "O135": -1.25, "Hf157": 2.41, "C184": -0.41}, "work_function_eV": 3.48, "dipole_e_Å": 1.2}, {"state": "the surface without what leaves", "energy_eV": -0.54, "lengths_Å": {"C184–Cu102": 2.18}, "bonded_neighbours_Å": {"Cu102": "C184 2.18, 9 Cu at 2.46 to 2.56", "C184": "H186 1.10, H185 1.10, H187 1.10, Cu102 2.18, Cu97 2.22, Cu98 2.24"}, "bader_charges_e": {"Cu102": 0.14, "C184": -0.4}, "work_function_eV": 3.38, "dipole_e_Å": 1.29}], "positions_Å": {"the reaction's top": "Cu98 2.91 12.62 12.48; Cu102 2.87 10.06 12.20; C134 4.43 13.60 14.76; O135 3.44 12.65 14.47; Hf157 2.43 11.46 16.58; C158 1.88 9.80 18.48; C159 3.11 10.40 18.84; C160 3.34 11.24 20.06; C161 4.07 9.98 17.89; C162 3.44 9.15 16.95; C163 2.07 9.05 17.30; H164 0.95 9.91 19.02; H165 4.40 11.43 20.21; H166 2.97 10.72 20.95; H167 2.84 12.20 20.00; H168 5.11 10.27 17.89; H169 3.91 8.67 16.10; H170 1.32 8.48 16.78; C171 0.46 12.42 17.86; C172 0.95 13.56 17.19; C173 1.50 14.78 17.86; C174 0.81 13.32 15.81; C175 0.17 12.07 15.63; C176 -0.06 11.51 16.90; H177 0.43 12.30 18.94; H178 2.56 14.65 18.11; H179 0.95 14.98 18.78; H180 1.42 15.65 17.21; H181 1.14 13.97 15.01; H182 -0.12 11.64 14.67; H183 -0.55 10.58 17.11; C184 2.34 10.25 14.55; H185 1.86 11.01 13.92; H186 3.40 10.09 14.30; H187 1.78 9.32 14.58; C188 4.84 13.19 17.99; O189 3.75 12.76 17.26; H190 5.57 12.39 18.17; H191 4.54 13.59 18.97; H192 5.37 14.00 17.47"}, "notes_on_the_results": {"doubts": ["Its saddle wasn't followed down to the reactants and the products."]}}], "not_searched": ["The clean face's reaction Hf(MeCp)₂Me(OMe) → C₁₄H₁₉HfO* + H*, by C–H scission wasn't searched here."], "rates": {"celsius": [150, 250, 350], "gas_pressure_Pa": 10, "log10_collisions_with_a_site_per_second": [4.1, 4.1, 4.0], "the_whole_molecule": {"vibrations": "estimated", "entropy_of_adsorption_J_per_mol_K_at_250_C_and_1_bar": -209, "desorption": {"log10_prefactor_per_second_at_250_C": 18.8, "arrhenius_activation_energy_eV_at_250_C": {"r²SCAN+rVV10": 0.84, "rev-vdW-DF2": 0.67, "optB88-vdW": 1.06}, "log10_rate_constant_per_second": {"r²SCAN+rVV10": [8.8, 10.7, 12.0], "rev-vdW-DF2": [10.8, 12.3, "at once"], "optB88-vdW": [6.1, 8.6, 10.2], "spread": [4.7, 3.7, null]}}, "log10_share_of_sites_taken_if_it_did_not_react": {"r²SCAN+rVV10": [-4.7, -6.6, -7.9], "rev-vdW-DF2": [-6.7, -8.3, -9.3], "optB88-vdW": [-2.0, -4.5, -6.1], "spread": [4.7, 3.8, 3.2]}}, "reactions": [{"equation": "[C₂H₅O]* + Hf(MeCp)₂Me(OMe) → Me* + [C₂H₅O]Hf(MeCp)₂(OMe), where the inhibitor's group is in square brackets", "vibrations": "estimated", "over_its_transition_state_from_the_bound_molecule": {"log10_prefactor_per_second_at_250_C": 10.4, "arrhenius_activation_energy_eV_at_250_C": {"r²SCAN+rVV10": 1.11, "rev-vdW-DF2": 1.15, "optB88-vdW": 1.18}, "log10_rate_constant_per_second": {"r²SCAN+rVV10": [-2.7, -0.2, 1.5], "rev-vdW-DF2": [-3.3, -0.7, 1.1], "optB88-vdW": [-3.6, -0.9, 0.9], "spread": [0.9, 0.7, 0.6]}}, "log10_reverse_rate_constant_per_second": {"r²SCAN+rVV10": [-7.1, -3.6, -1.2], "rev-vdW-DF2": [-8.2, -4.5, -2.0], "optB88-vdW": [-7.2, -3.7, -1.3], "spread": [1.1, 0.9, 0.8]}, "desorption_of_its_by_product": {"log10_prefactor_per_second_at_250_C": 19.4, "arrhenius_activation_energy_eV_at_250_C": {"r²SCAN+rVV10": 0.73, "optB88-vdW": 0.93}, "log10_rate_constant_per_second": {"r²SCAN+rVV10": [10.6, 12.3, "at once"], "rev-vdW-DF2": [12.6, "at once", "at once"], "optB88-vdW": [8.3, 10.4, 11.8], "spread": [4.3, null, null]}}, "log10_chance_that_a_colliding_molecule_reacts_before_it_leaves": {"r²SCAN+rVV10": [-11.5, -10.9, -10.5], "rev-vdW-DF2": [-14.1, -13.0, -12.2], "optB88-vdW": [-9.7, -9.5, -9.3], "spread": [4.4, 3.5, 2.9]}, "log10_rate_per_site_per_second": {"r²SCAN+rVV10": [-7.4, -6.9, -6.5], "rev-vdW-DF2": [-9.9, -8.9, -8.2], "optB88-vdW": [-5.6, -5.4, -5.2], "spread": [4.3, 3.5, 3.0]}}]}}, "run_times": ["annealing of the layer with the learned potential PET-MAD and D3(BJ), 2 runs (156 to 164 atoms): 412 to 886 s each on 16 vCPUs (AMD EPYC).", "search for the precursor's poses on the layer with the learned potential PET-MAD and D3(BJ), 2 runs (192 to 200 atoms): 1,280 to 1,387 s each on 16 vCPUs (AMD EPYC).", "search for the precursor's reaction in the layer with the learned potential PET-MAD and D3(BJ), 4 runs (192 to 200 atoms): 3,387 to 6,371 s each on 16 vCPUs (AMD EPYC).", "r²SCAN+rVV10 relaxation of a molecule in the DFT code, with the learned potential PET-MAD choosing the steps, 4 runs (36 to 40 atoms): 74 to 141 s each on 16 vCPUs (AMD EPYC, Intel Xeon).", "r²SCAN+rVV10 single point of a molecule in the DFT code, with a search for lower electronic states, 4 runs (36 to 40 atoms): 50 to 83 s each on 16 vCPUs (AMD EPYC, Intel Xeon).", "r²SCAN+rVV10 relaxation, with the learned potential PET-MAD choosing the steps, 19 runs (152 to 200 atoms): 146 to 1,684 s each on 16 vCPUs (AMD EPYC, Intel Xeon).", "anneals by molecular dynamics, and relaxations with a learned potential, and not DFT, 6 runs (192 to 200 atoms): 94 to 204 s each on one shared H100.", "a run of the DFT code that needed more memory, 15 runs (192 to 200 atoms): 917 to 5,060 s each on 16 vCPUs (AMD EPYC, Intel Xeon).", "r²SCAN+rVV10 single point, with a search for lower electronic states, 4 runs (192 to 200 atoms): 552 to 1,389 s each on 32 vCPUs (AMD EPYC, Intel Xeon).", "r²SCAN+rVV10 single point, with a search for lower electronic states, 10 runs (152 to 200 atoms): 1,249 to 6,749 s each on 16 vCPUs (AMD EPYC, Intel Xeon).", "r²SCAN+rVV10 search for a saddle in the DFT code, with the learned potential PET-MAD choosing the steps, 6 runs (192 to 200 atoms): 592 to 6,577 s each on 16 vCPUs (AMD EPYC, Intel Xeon).", "r²SCAN+rVV10 relaxation, with the learned potential PET-MAD choosing the steps (200 atoms): 1,543 s on 32 vCPUs (Intel Xeon).", "rev-vdW-DF2 single point, with a search for lower electronic states, 6 runs (152 to 192 atoms): 616 to 1,771 s each on 16 vCPUs (AMD EPYC, Intel Xeon).", "optB88-vdW single point, with a search for lower electronic states, 6 runs (152 to 192 atoms): 838 to 4,151 s each on 16 vCPUs (Intel Xeon).", "rev-vdW-DF2 single point of a molecule in the DFT code, with a search for lower electronic states, 2 runs (36 to 40 atoms): 27 to 36 s each on 16 vCPUs (AMD EPYC).", "optB88-vdW single point of a molecule in the DFT code, with a search for lower electronic states, 2 runs (36 to 40 atoms): 40 to 59 s each on 16 vCPUs (AMD EPYC, Intel Xeon).", "rev-vdW-DF2 single point, with a search for lower electronic states, 7 runs (192 to 200 atoms): 438 to 1,710 s each on 32 vCPUs (AMD EPYC, Intel Xeon).", "optB88-vdW single point, with a search for lower electronic states, 7 runs (192 to 200 atoms): 331 to 661 s each on 32 vCPUs (AMD EPYC, Intel Xeon)."]}